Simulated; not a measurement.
{"formula": "Ag2VF6", "space_group": "P4_2/mnm", "property": "lattice thermal conductivity", "of": {"temperature_K": 300}, "method": {"name": "harmonic phonons by finite displacements in r²SCAN+U", "program": "Our DFT code for the forces and phonopy 4.13 for the interpolation, with our own scripts for the force constants and sums", "known_error": "In our tests of r²SCAN, 11 of 136 crystals with a measured structure had an imaginary mode, and in 7 crystals whose lowest mode was at 20i to 73i cm⁻¹, VASP's lay within 9 cm⁻¹ of it."}, "notes": ["The remaining notes are on the crystal's structure and ground state.", "In our tests on five chlorides and bromides, the gap in r²SCAN with a U was up to 1.5 eV too narrow. We have tested no fluoride, whose gap may be several eV too narrow.", "r²SCAN+U can choose the wrong magnetic order, or give one to a crystal that really has none.", "A U can give moments to a compound with one d electron that really has none, as it does the metal SrVO₃, and VO₂, whose ions really pair."], "caution": "Some of these results are doubtful; see the notes after them.", "values": {"conductivity_W_per_m_K": null}, "structure": {"cell": {"a": 5.137, "c": 10.299}, "sites": [["Ag", "4e", 0, 0, 0.3385], ["V", "2a", 0, 0, 0], ["F", "4f", 0.2487, 0.2487, 0], ["F", "8j", 0.3218, 0.3218, 0.3678]], "relaxed_in": "r²SCAN+U (U = 1 eV on V)", "starting_structure": "a calculated one from the Open Quantum Materials Database"}, "ground_state": {"method": "r²SCAN+U", "program": "our DFT code", "energy_above_hull_meV_per_atom": 8, "magnetic_order": "antiferromagnetic", "kind_of_order_is_decided_in_this_method": false}, "notes_on_the_results": {"notes": ["No conductivity was calculated, since the Boltzmann equation needs every phonon to be real.", "There are imaginary modes at 6 of the 6 wavevectors that were calculated. The lowest calculated mode is 40i cm⁻¹ at Γ. It has 100% of its kinetic energy on F, and moves the atoms mostly perpendicular to c. F moves furthest. So the crystal would distort at 0 K, unless zero-point motion prevents it. Heat can make such a structure stable, which harmonic phonons can't show.", "The remaining notes are on the crystal's structure and ground state.", "The crystal lies 8 meV per atom above another structure of this formula, one from our own calculations in space group P-1.", "The magnetic order is undecided, since the lowest states are too close to rank with confidence.", "The gap depends on the order: in r²SCAN+U and on the same k-points, another state, with a net moment of 1.0 μB per formula unit, has a gap that is 0.08 eV narrower."]}, "run_times": {"this_property": ["Our DFT code, r²SCAN+U single point, 42 runs (spin-polarised): from 17 s (18 atoms, 128 k-points) to 2.7 min (36 atoms, 64 k-points) on 16 vCPUs (AMD EPYC), summing to 78 min.", "Our DFT code, PBEsol+U single point, 4 runs (18 atoms, spin-polarised): from 9 s (18 k-points, light settings) to 15 s (75 k-points) on 4 vCPUs (AMD EPYC), summing to 52 s.", "Our DFT code, PBEsol+U search for the lowest filling of the orbitals, 2 runs (18 atoms, 8 k-points, spin-polarised, light settings): 7 to 33 s each on 4 vCPUs (AMD EPYC).", "Our DFT code, PBEsol+U relaxation, 2 runs (18 atoms, spin-polarised): 12 s (150 k-points, 2 steps) and 18 s (75 k-points, 7 steps) on 16 vCPUs (AMD EPYC).", "Our DFT code, PBEsol+U single point with band energies, 3 runs (18 atoms, 150 k-points, spin-polarised): from 15 s (bands at 51 k-points) to 20 s (bands at 45 k-points) on 16 vCPUs (AMD EPYC), summing to 53 s.", "Our DFT code, PBEsol+U DFPT permittivity and Born charges with their ground state (18 atoms, 100 k-points, further k-points of its own for the field's response, spin-polarised): 86 s on 16 vCPUs (AMD EPYC).", "phonopy, phonon spectrum and thermal properties from given force constants (18 atoms): 2 s on 4 vCPUs (AMD EPYC).", "phonopy, phonon density of states from given force constants (18 atoms): 1 s on 4 vCPUs (AMD EPYC).", "Together these used 22 vCPU-hours."]}}